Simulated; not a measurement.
{"formula": "Ti2Pt2GaSb", "space_group": "I-42d", "property": "refractive index and optical absorption", "method": {"name": "r²SCAN by independent particles, moved to HSE06's gap, without excitons, local fields, phonons or spin–orbit coupling", "program": "dft", "known_error": "In our tests on 54 crystals with direct gaps over 1.2 eV, it missed the refractive index measured below the gap by 3% on average, while Abbe numbers were about a quarter too high, and absorption near the edge was often only half the measured."}, "notes": ["If p, d or f levels of Pt and Sb form a band edge, spin–orbit coupling mixes them, which can brighten a weak or forbidden transition, though not one that parity forbids.", "The onsets share the error of HSE06's gap. In our tests on nine compounds of Pd, Pt or Ir without moments, none an oxide, fluoride or chloride, HSE06 missed the measured gap by 0.3 eV on average, either way.", "The remaining notes are on the crystal's structure and ground state.", "In an intermetallic compound, boride, carbide or silicide of a transition metal, the gap in r²SCAN can be too wide as well as too narrow.", "With spin–orbit coupling a gap in r²SCAN is usually too narrow, so it needn't be nearer the real one than the gap without."], "caution": "Some of these results are doubtful; see the notes after them.", "structure": {"cell": {"a": 6.087, "c": 12.15}, "sites": [["Ti", "8c", 0, 0, 0.2438], ["Pt", "8d", 0.2412, 0.25, 0.125], ["Ga", "4a", 0, 0, 0], ["Sb", "4b", 0, 0, 0.5]], "relaxed_in": "r²SCAN", "starting_structure": "a calculated one from the Open Quantum Materials Database"}, "values": {"refractive_index_at_long_wavelengths": 4.05, "electronic_permittivity": 16.4, "refractive_index_at_589_nm": 5.63, "refractive_index_at_589_nm_by_polarisation": {"across c": 5.67, "along c": 5.54}, "birefringence_at_long_wavelengths": 0.002, "birefringence_at_589_nm": 0.134, "abbe_number": null, "onset_of_direct_absorption_at_1_per_μm_eV": 1.78, "onset_above_band_gap_eV": 0.36, "onset_of_direct_absorption_at_10_per_μm_eV": 2.13, "direct_absorption_at_589_nm_per_μm": 9.3, "efficiency_of_an_ideal_solar_cell_0.5_μm_thick_by_direct_absorption_percent": 20.7}, "ground_state": {"method": "r²SCAN", "program": "dft", "energy_above_hull_meV_per_atom": 0, "magnetic_order": "none"}, "notes_on_the_results": {"notes": ["Every transition is moved up by 0.50 eV, which makes the least direct gap 1.42 eV, as in HSE06. That is also its band gap.", "The transition across r²SCAN's least direct gap, at Γ, is forbidden or nearly so: its Kane energy 2|p|²/m is under 0.01 eV. The first transition at that point whose mean Kane energy is 1 eV or more lies 1.04 eV higher.", "Direct absorption that is under 1 per μm, but can still matter in a thick piece, begins at the least direct gap of 1.42 eV.", "The polarisations' onsets lie close together: their spread, from where one reaches 1 per μm to where all do, is 0.03 eV.", "Up to 8 eV, the mean ε₂, smoothed, has peaks of 35 at 2.6 eV and 16 at 5.7 eV.", "Light of 589 nm lies above the direct gap, so the index there is the real part of a complex one, which we haven't tested and which can change fast with the wavelength. The mean index rises by 0.5401 from 656 to 486 nm, for an Abbe number of 8.6, which doesn't count, since the crystal absorbs at or near those wavelengths.", "Sunlight (AM1.5G) offers 32.0 mA/cm² above the band gap of 1.42 eV, of which a film 500 nm thick on a mirror, with no reflection at its front, absorbs 20.3. With only the radiative loss of a perfect absorber with that gap, a film's efficiency would be 20.7%.", "Spin–orbit coupling, which is left out, narrows the least direct gap by 0.08 eV, and may move the onsets by as much."]}, "run_times": {"this_property": ["HSE06 single point with band energies (12 atoms, 75 k-points, bands at 4 k-points): 69 s on 16 vCPUs (AMD EPYC).", "r²SCAN single point with independent-particle optics, 2 runs (12 atoms, 147 k-points): 30 s (1 k-point for the optics, 57 empty bands) and 9.7 min (85 empty bands) on 4 vCPUs (AMD EPYC).", "Together these used 59 vCPU-minutes."]}}